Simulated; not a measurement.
{"formula": "Mo2AlB2", "space_group": "P4/mbm", "property": "relaxed structure and formation energy", "method": {"name": "r²SCAN", "program": "dft", "known_error": "On alloys and other crystals with few anions or none in our tests, it missed measured formation enthalpies by 0.05 eV per atom and volumes by 1.5% on average. Its competing phases and elements may have used any of our builds. Put on one zero, their energies agreed within 0.13 meV per atom in nine of ten, but about one magnetic run in fifty ended in another state."}, "notes": ["A learned potential took the relaxation's first steps, and DFT finished it. No distortion of lower symmetry was looked for, except any that an order of spins or orbitals brings, so the crystal may be unstable against one.", "The hull is built from a list of measured and predicted phases of these elements, in the same method. Most of those were relaxed by a learned potential and then loosely by DFT, which in a few left the potential's cell as it was.", "In our tests the cohesive energies of 22 transition metals missed by 0.4 eV per atom on average, and a compound carries its elements' errors in proportion.", "The states at the Fermi level are averaged over about 0.1 eV.", "The formation energy is relative to bcc Mo, fcc Al and α-rhombohedral B."], "values": {"formation_energy_eV_per_atom": -0.499, "energy_above_hull_meV_per_atom": 0, "cohesive_energy_eV_per_atom": 5.95, "band_gap_eV": 0.0, "states_at_fermi_level_per_eV_per_atom": 0.45, "unenhanced_sommerfeld_coefficient_mJ_per_K2_per_mol_of_atoms": 1.06, "density_g_per_cm3": 7.38, "volume_Å3_per_atom": 10.82, "magnetic_order": "none", "dimensions_of_bonding": 3, "is_polar": false, "nearest_neighbours_Å": {"B–B": 1.85, "Mo–B": 2.33, "Al–B": 2.36}, "neighbours": {"Mo": "6 B (4 at 2.33 and 2 at 2.37 Å), 4 Al at 2.68 Å and 7 Mo (1 at 2.89, 4 at 3.06 and 2 at 3.16 Å)", "Al": "4 B at 2.36 Å and 8 Mo at 2.68 Å", "B": "1 B at 1.85 Å, 6 Mo (4 at 2.33 and 2 at 2.37 Å) and 2 Al at 2.36 Å"}, "shortest_distances_of_other_pairs_Å": {"Al–Al": 3.16}, "lowest_mixture_of_other_formulas": [{"formula": "MoAlB", "space_group": "Cmcm", "share_of_atoms": 0.6, "formation_energy_eV_per_atom": -0.483, "structure_is_from": "the Materials Project"}, {"formula": "MoB", "space_group": "I4_1/amd", "share_of_atoms": 0.4, "formation_energy_eV_per_atom": -0.525, "structure_is_from": "the Materials Project"}], "energy_above_that_mixture_meV_per_atom": 0}, "structure": {"cell": {"a": 5.852, "c": 3.159}, "sites": [["Mo", "4g", 0.1744, 0.6744, 0], ["Al", "2b", 0, 0, 0.5], ["B", "4h", 0.3883, 0.8883, 0.5]], "relaxed_in": "r²SCAN", "before_relaxation": {"source": "a calculated one from the Alexandria database", "space_group": "P4/mbm", "cell": {"a": 5.886, "c": 3.17}, "sites": [["Mo", "4g", 0.1749, 0.6749, 0], ["Al", "2b", 0, 0, 0.5], ["B", "4h", 0.3883, 0.8883, 0.5]]}}, "notes_on_the_results": {"notes": ["Another structure of this formula, one built by analogy with a form of Cr₂AlB₂, in space group Cmmm, lies 21 meV per atom above the crystal.", "The relaxed crystal is itself among the listed phases, one from Alexandria.", "No lower state came from starting with parallel spins."]}, "run_times": {"relaxation_and_ground_state": ["The learned potential PET-MAD, first guess at the structure, which DFT may not use (10 atoms): 12 s on 4 vCPUs (AMD EPYC).", "r²SCAN single point, 5 runs (10 atoms): from 6 s (300 k-points, light settings) to 10 s (784 k-points) on 4 vCPUs (AMD EPYC), summing to 41 s.", "r²SCAN relaxation (10 atoms, 350 k-points, 5 steps): 13 s on 4 vCPUs (AMD EPYC).", "r²SCAN relaxation (10 atoms, 784 k-points, 4 steps): 7 s on 16 vCPUs (AMD EPYC).", "r²SCAN single point with band energies (10 atoms, 400 k-points, bands at 190 k-points): 7 s on 16 vCPUs (AMD EPYC).", "Together these used 8.1 vCPU-minutes."]}}